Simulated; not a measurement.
{"formula": "C16H12CoN2O6", "space_group": "P2_1/c", "property": "core-level shift in X-ray photoemission", "of": {"line": "N 1s", "reference": "TiN, in space group 225"}, "method": {"name": "r²SCAN without spin–orbit coupling, with a core electron taken out of one atom in a supercell of 148 atoms, and the valence electrons relaxed (ΔSCF). Our own script subtracts the reference crystal's result", "program": "VASP 6.6.1, with our DFT code and pydefect 0.10.1 for a charged supercell's images", "known_error": "Our only tests on magnets were ten lines of Fe, Co, Ni, NiO, Co₃Sn₂S₂, CuBi₂O₄ and VN (to which r²SCAN gives moments), of which divalent Cu's lay 1.5 eV below the measured one, and the others from 0.7 below to 0.4 above, while in ionic oxides without moments most lines were about 1 eV too high."}, "notes": ["The spins were started in the crystal's ferromagnetic order. The reference, TiN, is calculated with no moments allowed, so any shift includes what the moments themselves do.", "The hole leaves the supercell charged. The screening part includes a correction of +0.58 eV for its periodic images, with the electrons' permittivity of 2.4 to 4.0 that our DFT code gives in PBEsol+U.", "Counted from the valence band's top, as the known error's measurements of such crystals are too, a shift tells as much of that top as of the atom's charge. Counted from the Fermi level, as most spectra are, the line would lie higher by up to that top's real distance from the conduction band. The top is r²SCAN's, whose error differs between kinds of state, so a small shift between two crystals with unlike tops may be the functional's.", "A positive shift is a higher binding energy than the reference's. The initial-state part is from the level's depth in the ground state, and the screening part is positive where the hole is screened less well than in the reference. Satellites, vibrations and surfaces are left out.", "The level's depth is from the crystal's own cell, and the screening part from two runs of the supercell with the same settings, with the hole and without. There the hole's atom is a species of its own, and the others may have softer PAW files.", "The reference was calculated at its measured structure.", "The remaining notes are on the crystal's structure and ground state.", "Without a U, the gap in r²SCAN+rVV10 of a compound with moments on an open d shell can be several times too narrow.", "r²SCAN+rVV10 can choose the wrong magnetic order, or give one to a crystal that really has none."], "caution": "The crystal's structure or ground state is in some doubt; see the notes after the results.", "structure": {"cell": {"a": 15.193, "b": 6.618, "c": 7.222, "beta": 95.13}, "sites": [["N", "4e", 0.4655, 0.2153, 0.7874], ["H", "4e", 0.0293, 0.1425, 0.3968], ["H", "4e", 0.0706, 0.1297, 0.6039], ["H", "4e", 0.2063, 0.0893, 0.9001], ["H", "4e", 0.2235, 0.0544, 0.3687], ["H", "4e", 0.36, 0.1031, 0.0562], ["H", "4e", 0.376, 0.043, 0.5314], ["Co", "2a", 0, 0, 0], ["C", "4e", 0.1175, 0.7437, 0.2723], ["C", "4e", 0.207, 0.7334, 0.3732], ["C", "4e", 0.2446, 0.5474, 0.4266], ["C", "4e", 0.2541, 0.588, 0.9111], ["C", "4e", 0.3293, 0.539, 0.5137], ["C", "4e", 0.3385, 0.5937, 0.0003], ["C", "4e", 0.3763, 0.7191, 0.5498], ["C", "4e", 0.4636, 0.7144, 0.6394], ["O", "4e", 0.0617, 0.2198, 0.4967], ["O", "4e", 0.0677, 0.5867, 0.2667], ["O", "4e", 0.0949, 0.5922, 0.6955]], "relaxed_in": "r²SCAN+rVV10", "starting_structure": "a measured one from the Crystallography Open Database"}, "values": {"binding_energy_from_the_valence_band_top_eV": 397.89, "binding_energy_shift_eV": 0.72, "initial_state_part_eV": -1.52, "screening_part_eV": 2.24, "counted_from": "the valence band's top", "reference_counted_from": "the Fermi level"}, "ground_state": {"method": "r²SCAN+rVV10", "program": "our DFT code", "energy_above_hull_meV_per_atom": 214, "magnetic_order": "ferromagnetic", "kind_of_order_is_decided_in_this_method": false}, "notes_on_the_results": {"notes": ["The remaining notes are on the crystal's structure and ground state.", "The magnetic order is undecided, since the lowest states are too close to rank with confidence."]}, "run_times": {"this_property": ["Our DFT code, PBEsol+U DFPT permittivity and Born charges with their ground state (74 atoms, 24 k-points, further k-points of its own for the field's response, spin-polarised): 9.4 min on 16 vCPUs (Intel Xeon).", "pydefect, image-charge correction: 2 s on 4 vCPUs (AMD EPYC).", "Its runs, timed or not, include those on its reference."]}}